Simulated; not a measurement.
{"formula": "BaP2", "space_group": "P2_1/c", "property": "pair of antisites", "of": {"defect": "Ba and P on each other's sites", "charge": 0}, "method": {"name": "r²SCAN+rVV10 supercell, relaxed in a fixed cell", "program": "dft", "known_error": "It wasn't checked against measurement; in our tests larger cells changed it by up to 0.52 eV, and may change it by more where the two atoms aren't neighbours or leave their sites."}, "notes": ["Only the neutral defect was calculated, though in a crystal with a gap a charged one may cost less.", "An element's sites are numbered in the order in which the structure lists them."], "caution": "The crystal's structure or ground state is in some doubt; see the notes after the results.", "structure": {"cell": {"a": 6.372, "b": 12.17, "c": 7.711, "beta": 126.73}, "sites": [["Ba", "2a", 0, 0, 0], ["Ba", "4e", 0.2731, 0.1611, 0.6666], ["P", "4e", 0.1764, 0.7054, 0.3473], ["P", "4e", 0.32, 0.6263, 0.9686], ["P", "4e", 0.4319, 0.6075, 0.3045]], "relaxed_in": "r²SCAN+rVV10", "starting_structure": "a calculated one from the Materials Project"}, "values": {"energy_to_exchange_two_nearby_atoms_eV": null}, "ground_state": {"method": "r²SCAN+rVV10", "program": "dft", "energy_above_hull_meV_per_atom": 0, "magnetic_order": "none"}, "notes_on_the_results": {"notes": ["Its energy isn't settled. Of the 41 atoms over 5.0 Å away, it moves 1 by more than the 0.5 Å that is allowed. The largest such move is P's 0.63 Å, so the supercell may be too small for it, or the crystal unstable. In a supercell of 72 atoms that repeats every 12.7 Å, the calculation gave 3.25 eV for the exchange of Ba2–P2 (3.35 Å). A lone swap's energy in this crystal may be very different, so nothing here counts as a value. A learned potential (PET-OMat) gave DFT its first guess. Ba2–P3 (3.32 Å), Ba1–P1 (3.24 Å), Ba2–P2 (3.55 Å), Ba2–P2 (3.29 Å), Ba2–P1 (3.24 Å), Ba1–P2 (3.28 Å), Ba2–P3 (3.40 Å) and Ba2–P3 (3.38 Å) don't count, since on relaxing one of the two atoms goes back to its own site. But the exchange of Ba2–P3 (3.32 Å) then leaves another defect, with an atom of P 1.8 Å from the nearest P site. That takes only about 1.7 eV, on the relaxation's k-points and with no further check, so the crystal may disorder more easily than its swap suggests.", "The remaining notes are on the crystal's structure and ground state.", "At its size, the gap in r²SCAN+rVV10 is typically 20 to 40% too narrow, by our tests, and can be under half the real one."]}, "run_times": {"this_property": ["The learned potential PET-OMat, relaxations of a supercell with an antisite pair, 2 runs (72 atoms): 2.4 min (13 defect positions) and 2.9 min (3 defect positions) on 16 vCPUs (AMD EPYC).", "r²SCAN+rVV10 relaxation in a fixed cell, 17 runs (72 atoms, 6 k-points): from 46 s (7 steps) to 3.2 min (27 steps) on 16 vCPUs (AMD EPYC), summing to 31 min.", "r²SCAN+rVV10 single point, 34 runs: from 11 s (18 atoms, 108 k-points) to 78 s (72 atoms, 3×3×3 k-mesh) on 16 vCPUs (AMD EPYC), summing to 27 min.", "r²SCAN+rVV10 single point (18 atoms, 24 k-points): 13 s on 4 vCPUs (AMD EPYC).", "Together these used 17 vCPU-hours.", "Its runs, timed or not, include those on the perfect crystal."]}}